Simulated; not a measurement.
{"formula": "Sr3O(CO4)", "space_group": "I4/mcm", "property": "point defect", "of": {"defect": "interstitial Cu"}, "method": {"name": "r²SCAN supercell at one k-point, searched from several starting structures in PBEsol, corrected for its size, and set against HSE06's band edges", "program": "VASP 6.6.1, with our DFT code for the band edges and the permittivity, and pydefect 0.10.1 for the correction"}, "notes": ["Charges from +3 to −3 were calculated, in a supercell of 72 atoms whose images lie 9.6 Å apart. There, at one mean-value k-point, away from Γ, VASP relaxed 15 defect structures with PBEsol, and then, with r²SCAN, the best at each charge that the defect held. A relaxation stops, often at its first step in the second functional, once it is predicted to gain under 4 meV more in the first or 8 meV in the second, and that gain is counted. One that runs out of steps may have up to 50 meV left. The size correction (after Kumagai and Oba) uses a static permittivity of 13.6 to 17.1 by axis.", "Each charge's spin was chosen at a k-point that splits degenerate levels, and in PBEsol unless another came close there, so a higher one may be the true one. Only its likeliest places were calculated, so a lower one may have been missed. Only the nearest neighbours are listed, so longer bonds may be left out.", "The remaining notes are on the crystal's structure and ground state.", "The gap in r²SCAN is typically 20 to 30% too narrow, by our tests."], "caution": "Some of these results are doubtful; see the notes after them.", "values": {"stable_charges": null, "transition_levels": null, "formation_energy_with_fermi_level_at_valence_band_top_eV": null, "formation_energy_with_fermi_level_in_mid_gap_eV": null}, "structure": {"cell": {"a": 6.816, "c": 10.023}, "sites": [["Sr", "4a", 0, 0, 0.25], ["Sr", "8h", 0.1814, 0.6814, 0], ["C", "4b", 0, 0.5, 0.25], ["O", "4c", 0, 0, 0], ["O", "16l", 0.1182, 0.6182, 0.3328]], "relaxed_in": "r²SCAN", "starting_structure": "a guess, made by putting other elements into a known structure and scaling its cell"}, "ground_state": {"method": "r²SCAN", "program": "our DFT code", "energy_above_hull_meV_per_atom": 71, "magnetic_order": "none"}, "notes_on_the_results": {"notes": ["The band edges are HSE06's, by our DFT code, 6.6 eV apart. Aligned by the mean electrostatic potential, HSE06's valence-band top lies 0.80 eV below r²SCAN's, and its conduction-band bottom 0.37 eV above r²SCAN's, whose gap is 5.41 eV with the supercell's settings. Unless it is said below, a deep level stays put while those edges move, so its depth changes by that edge's shift.", "The defect's levels aren't settled, since at a charge of −1, −2 and −3 the whole cell rearranged. Started from the same rearrangement, the perfect supercell gains nothing that matters in PBEsol, so the rearrangement is the defect's own, and reaches too far for this cell.", "The study goes on without counting those runs of the defect, so none of the numbers below is settled. That leaves no calculated state at a charge of −2 and −3, though one there may be stable. It may lie far lower, so any formation energy below may be far too high, and any charge beyond those that were calculated is a guess. As the Fermi level rises through the gap, the defect's charge goes from +3 to +2, then +1, then 0, then −1. (+3/+2) lies 0.28 eV above the valence-band top and 6.30 eV below the conduction-band bottom. (+2/+1) lies 1.07 eV above the valence-band top and 5.51 eV below the conduction-band bottom. (+1/0) lies 4.97 eV above the valence-band top and 1.61 eV below the conduction-band bottom. (0/−1) lies 4.98 eV above the valence-band top and 1.60 eV below the conduction-band bottom.", "At a charge of +1, it has 2 O at 1.77 Å. At a charge of 0, with one unpaired electron and 46% of the atoms' spin on one Cu, it has 2 O at 1.92 Å, and one Sr atom has moved 0.7 Å away from it. At a charge of +2, with one unpaired electron and 53% of the atoms' spin on one Cu, it has 4 O at 1.90 to 1.98 Å, and 2 Sr atoms have moved 0.7 Å away from it. At a charge of +3, it has 4 O at 1.84 to 1.87 Å, and 2 Sr atoms have moved 0.7 Å away from it. At a charge of −1, it has 2 O at 2.07 to 2.11 Å, and one Sr atom has moved 0.9 Å away from it.", "Formation energy, not settled: 3.95 eV with the Fermi level in mid-gap (−0.69 eV at the valence-band top and 4.03 eV at the conduction-band bottom), under the conditions of growth that favour the defect most, with a chemical potential, counted from the element at 0 K, of 0.00 eV for Cu, in equilibrium with elemental Cu. Where the energy is below zero, the defect would form until it had moved the Fermi level.", "At a charge of 0 the defect can capture a hole from the valence-band top, which frees 4.97 eV. Its luminescence isn't settled, since its levels aren't, so these numbers are only for information. The atoms then move, by 9.4 amu^½ Å in mass-weighted distance, and give 1.80 eV to phonons, so the emission peaks at 3.17 eV. Of that relaxation, 0.47 eV is the correction for the cell's size, mostly for the ions' polarisation beyond it. The motion and its forces are only those within the cell. By the forces that set off that motion, the phonons' mean energy is 46 meV, and so the Huang–Rhys factor is 39. That makes the band 0.68 eV wide at half its height in the cold, and 0.80 eV at 300 K. The two states' parabolas cross 1.4 eV up, which is the classical barrier to capture without light. Any error in HSE06's gap passes into these energies.", "At a charge of +1, −1, −2 and −3 at least one starting structure didn't settle, or rearranged the whole cell, and is left out. Where Cu has a partly filled d or f shell, its levels are less sure, since r²SCAN misplaces such a shell. That near the valence-band top, and at so high a charge, (+3/+2) may not lie in the gap at all, given the error of the correction for the cell's size.", "These further numbers aren't settled. States at a charge of −1, −2 and −3 aren't counted, since the whole cell rearranged. If they are counted, then by r²SCAN's own states, at +3, +2, +1, 0, −1, −2 and −3, (+1/−1) lies 1.73 eV below the conduction-band bottom, (−1/−3) lies 0.45 eV below the conduction-band bottom and the uncounted state at a charge of −2 misses being stable by 0.08 eV."], "on_the_method": {"known_error": "This sort of defect wasn't checked systematically, but donors' levels deeper than 0.1 eV were 0.4 eV from measured ones on average, and anion vacancies' 0.6 eV; formation energies were 0.5 eV off for Schottky and Frenkel pairs, nearly all in halides, and a like calculation of neutral oxygen vacancies was 0.8 eV off."}}, "run_times": {"this_property": ["Our DFT code, r²SCAN single point (18 atoms, 75 k-points): 6 s on 4 vCPUs (Intel Xeon).", "Our DFT code, HSE06 single point with band energies (18 atoms, 3×3×3 k-mesh, bands at 2 k-points): 27 s on 16 vCPUs (AMD EPYC).", "Our DFT code, r²SCAN single point with band energies (18 atoms, 75 k-points, bands at 4 k-points): 13 s on 4 vCPUs (Intel Xeon).", "Our DFT code, r²SCAN DFPT Γ-point phonons, permittivity and Born charges with their ground state (18 atoms, 75 k-points, further k-points of its own for the field's response): 41 s on 16 vCPUs (Intel Xeon).", "pydefect, finite-size charge corrections, 26 runs: 2 to 4 s each on 4 vCPUs (AMD EPYC), summing to 71 s.", "Its runs, timed or not, include those on the perfect crystal, and any on an element, but not those behind its hull of competing phases."]}}